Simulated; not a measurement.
{"formula": "Ce3TiSb5", "space_group": "P6_3/mcm", "property": "plasma frequency and Fermi velocity", "method": {"name": "r²SCAN+rVV10", "program": "The DFT code and BoltzTraP2 26.3.1", "known_error": "In our tests on 28 metals, its plasma frequencies missed the measured ones by 13% in the median and were mostly too high, most of all in the magnets Fe and FeSn, at 1.7 and 2.6 times the measured."}, "notes": ["BoltzTraP2 interpolated the bands from 1760 irreducible k-points. The sums over the Fermi surface are at 300 K, without spin–orbit coupling. The plasma frequency is Drude's, unscreened. All electrons are taken to have one mean free path λ, which isn't calculated. Correlations that make electrons heavier are left out.", "These are the figures of the magnetic order that is given, and can change much with that order.", "Where Ce's 4f states lie at the Fermi level, their correlation can make the real velocity and plasma frequency far lower.", "The remaining notes are on the crystal's structure and ground state.", "r²SCAN leaves the 4f electron of trivalent Ce at the Fermi level, which can make an insulator a metal. A partly filled 4f shell has several states in r²SCAN, and a calculation can end in one that is up to 0.1 eV per atom above the lowest.", "r²SCAN+rVV10 can give a metal moments that are too large, or that the real one lacks, and can choose the wrong order."], "caution": "The crystal's structure or ground state is in some doubt; see the notes after the results.", "values": {"plasma_frequency_eV": 2.76, "rms_fermi_velocity_1e5_m_per_s": 3.61, "resistivity_times_mean_free_path_1e-16_ohm_m2": 29.4, "lowest_plasma_frequency_eV": 1.73, "highest_plasma_frequency_eV": 4.11, "resistivity_times_mean_free_path_along_best_axis_1e-16_ohm_m2": 15.3, "resistivity_times_mean_free_path_along_worst_axis_1e-16_ohm_m2": 54.6, "spin_polarisation_of_current_percent": -20}, "structure": {"cell": {"a": 9.429, "c": 6.217}, "sites": [["Ce", "6g", 0.3833, 0, 0.25], ["Ti", "2b", 0, 0, 0], ["Sb", "4d", "1/3", "2/3", 0], ["Sb", "6g", 0.7479, 0, 0.25]], "relaxed_in": "r²SCAN+rVV10", "starting_structure": "a measured one from the Crystallography Open Database"}, "ground_state": {"method": "r²SCAN+rVV10", "program": "dft", "energy_above_hull_meV_per_atom": 0, "magnetic_order": "ferromagnetic", "kind_of_order_is_decided_in_this_method": false}, "notes_on_the_results": {"notes": ["The plasma frequency is 1.73 eV in the ab plane and 4.11 along c, with a root mean square of 2.76.", "The resistivity times λ is 54.6 × 10⁻¹⁶ Ω m² in the ab plane and 15.3 along c, with a harmonic mean of 29.4.", "The mean plasma frequency is 1.74 eV for the majority spin and 2.14 eV for the minority spin, which add in squares. In these sums the two spins have 0.43 and 0.17 states per eV and atom, with root-mean-square velocities of 2.70 and 5.26 × 10⁵ m/s. With one relaxation time, the current's spin polarisation is 20%, in favour of the minority spin.", "The remaining notes are on the crystal's structure and ground state.", "The magnetic order is undecided, since the lowest states are too close to rank with confidence."]}, "run_times": {"this_property": ["r²SCAN+rVV10 single point with band energies, 15 runs (18 atoms, 288 k-points, spin-polarised): from 3.0 min (bands at 25 k-points) to 20 min (bands at 320 k-points) on 16 vCPUs (AMD EPYC), summing to 2.2 h.", "BoltzTraP2, band interpolation and Boltzmann transport, 6 runs (18 atoms): from 6 s (22 bands, 25 irreducible k-points) to 56 s (23 bands, 1,760 irreducible k-points) on 4 vCPUs (AMD EPYC), summing to 98 s.", "Together these used 36 vCPU-hours."]}}